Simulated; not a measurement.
{"formula": "LiMgMoF6", "space_group": "P-31c", "property": "magnetic ground state among collinear orders", "method": {"name": "r²SCAN+U (U = 2.7 eV on Mo)", "program": "dft", "known_error": "On oxides and halides with a U in our tests, it told rightly whether a magnet has a net moment or is an antiferromagnet in 158 of 184, missed measured ordered moments by 0.3 μB on average, and gave an order to 10 of 11 that really have none. Its competing phases and elements may have used any of our builds. Put on one zero, their energies agreed within 0.13 meV per atom in nine of ten, but about one magnetic run in fifty ended in another state."}, "notes": ["The moments are spins alone, and a site's is that within a sphere whose radius is about 0.4 of its atom's shortest bond. That holds only a third to three quarters of a 4d or 5d ion's spin.", "The gap in r²SCAN+U may be too narrow, but a U on Mo or W can also open a gap in a crystal that is really a metal."], "caution": "Some of these results are doubtful; see the notes after them.", "structure": {"cell": {"a": 5.101, "c": 8.901}, "sites": [["Li", "2c", "1/3", "2/3", 0.25], ["Mg", "2b", 0, 0, 0], ["Mo", "2d", "2/3", "1/3", 0.25], ["F", "12i", 0.0086, 0.3298, 0.127]], "relaxed_in": "r²SCAN+U (U = 2.7 eV on Mo)", "starting_structure": "a calculated one from the Alexandria database"}, "values": {"magnetic_order": "antiferromagnetic", "kind_of_order_is_decided_in_this_method": false, "net_moment_μB_per_formula_unit": 0.0, "site_moments_μB": {"Mo": [1.76, -1.76]}, "list_of_orders": [{"order": "the ground state's order (spins opposed in 2/3 of the Mo–Mo pairs at 5.10 Å and 2/3 at 5.34 Å)", "energy_meV_per_magnetic_atom": -0.4}, {"order": "spins opposed in 2/3 of the Mo–Mo pairs at 5.10 Å and half at 5.34 Å", "energy_meV_per_magnetic_atom": -0.4}, {"order": "spins opposed in 2/3 of the Mo–Mo pairs at 5.10 Å and 1/3 at 5.34 Å", "energy_meV_per_magnetic_atom": -0.4}, {"order": "spins opposed in none of the Mo–Mo pairs at 5.10 Å and all at 5.34 Å", "energy_meV_per_magnetic_atom": 0.0}, {"order": "parallel spins", "energy_meV_per_magnetic_atom": 0}]}, "ground_state": {"method": "r²SCAN+U", "program": "dft", "energy_above_hull_meV_per_atom": 20}, "notes_on_the_results": {"notes": ["By their coarse meshes of k-points, the list's energies can be several meV off.", "The lowest orders that were compared lie within 1 meV per magnetic atom of each other, so in this method the crystal would order only below about 10 K, if at all, unless other pairs of spins couple more strongly.", "The crystal lies 20 meV per atom above another structure of this formula, one from our own calculations in space group P4_2nm.", "The magnetic order is undecided, since the lowest states are too close to rank with confidence. One of them has a net moment of 3.0 μB per formula unit, and the values are for another. Spins are opposed in 2/3 of the Mo–Mo pairs at 5.10 Å and in 2/3 at 5.34 Å. The spins form alternating (110) layers, 2.6 Å apart.", "This is the lowest state found from seven collinear starts. The list's distances and energies, per Mo, are from rougher runs with fewer k-points, on the structure relaxed from parallel spins. With the full k-points, and relaxed only where that promised a gain, this state lies 0.4 meV per Mo below parallel spins. Relaxing this order promised next to no gain, so its structure is the one to which the parallel start relaxed. The gap depends on the order: in r²SCAN+U and on the same k-points, another state, with a net moment of 3.0 μB per formula unit, has a gap that is 0.09 eV narrower. The list leaves out further states, from 0.0 up."]}}